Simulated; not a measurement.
{"formula": "Sc5PtIn4", "space_group": "P4/mmm", "property": "magnetic moments under pressure", "method": {"name": "r²SCAN, from cells of slightly less and more volume with the shape and atoms relaxed, at 0 K", "program": "dft", "known_error": "In our tests of r²SCAN on three strongly magnetic metals, the net moment's fall with pressure was within 12% of the measured one in two of them, but three times too small in YFe₂, and in 29 crystals whose d ln m/d ln V was 1 or more, another meta-GGA found no magnetic order in half, and typically differed by a factor of two in the rest."}, "notes": ["The values leave out spin–orbit coupling.", "The remaining notes are on the crystal's structure and ground state.", "r²SCAN can give a metal moments that are too large, or that the real one lacks, and can choose the wrong order."], "caution": "The crystal's structure or ground state is in some doubt; see the notes after the results.", "values": {"log_moment_slope_with_log_volume": 0.17, "hydrostatic_bulk_modulus_GPa": 78.3}, "structure": {"cell": {"a": 3.239, "c": 20.501}, "sites": [["Sc", "1a", 0, 0, 0], ["Sc", "2g", 0, 0, 0.21], ["Sc", "2g", 0, 0, 0.4202], ["Pt", "1d", 0.5, 0.5, 0.5], ["In", "2h", 0.5, 0.5, 0.1049], ["In", "2h", 0.5, 0.5, 0.3138]], "relaxed_in": "r²SCAN", "starting_structure": "a calculated one from the Alexandria database"}, "ground_state": {"method": "r²SCAN", "program": "dft", "energy_above_hull_meV_per_atom": 35, "magnetic_order": "ferrimagnetic", "kind_of_order_is_decided_in_this_method": false}, "notes_on_the_results": {"notes": ["With 2% less and more volume (steps of 0.02 in ln V), and the shape and atoms relaxed, in the same magnetic order, the pressure changes by +1.63 and −1.50 GPa, which is a bulk modulus of 78.3 GPa. Each 1% of volume changes a by 0.33% and c by 0.34%.", "The integral of the spin density's size, which is 0.19 μB per atom, changes by −0.19% when squeezed and by +0.50% when stretched, so d ln m/d ln V is 0.17. The net moment changes by −0.020 and +0.016 μB per formula unit.", "The remaining notes are on the crystal's structure and ground state.", "The magnetic order is undecided, since the lowest states are too close to rank with confidence."]}, "run_times": {"this_property": ["r²SCAN relaxation in a fixed cell, 7 runs (10 atoms, 484 k-points, spin-polarised): from 18 s (1 step) to 38 s (3 steps) on 16 vCPUs (AMD EPYC), summing to 3.2 min."]}}